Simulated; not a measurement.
{"formula": "Rb3MnSc3S8", "space_group": "R-3m", "property": "relaxed structure and formation energy", "method": {"name": "r²SCAN+rVV10", "program": "dft"}, "notes": ["A learned potential took the relaxation's first steps, and DFT finished it. No distortion of lower symmetry was looked for, except any that an order of spins or orbitals brings, so the crystal may be unstable against one.", "The hull is built from a list of measured and predicted phases of these elements, in the same method. Most of those were relaxed by a learned potential and then loosely by DFT, which in a few left the potential's cell as it was.", "In our tests the cohesive energies of 22 transition metals missed by 0.4 eV per atom on average, and a compound carries its elements' errors in proportion.", "A label such as S1 counts that element's sites, in the structure's order.", "Our list of phases has no other structure of this formula, so none was compared.", "Its gap is called direct or indirect in the zone of the magnetic cell, which is twice as large as the crystal's primitive cell and folds its bands.", "Without a U, the gap in r²SCAN+rVV10 of a compound with moments on an open d shell can be several times too narrow.", "r²SCAN+rVV10 can choose the wrong magnetic order, or give one to a crystal that really has none."], "structure": {"cell": {"a": 7.427, "c": 23.107}, "sites": [["Rb", "9d", 0.5, 0, 0.5], ["Mn", "3a", 0, 0, 0], ["Sc", "9e", 0.5, 0, 0], ["S", "6c", 0, 0, 0.2719], ["S", "18h", 0.1567, 0.8433, 0.0584]], "relaxed_in": "r²SCAN+rVV10", "before_relaxation": {"source": "a calculated one from the Alexandria database", "space_group": "R-3m", "cell": {"a": 7.492, "c": 23.303}, "sites": [["Rb", "9d", 0.5, 0, 0.5], ["Mn", "3a", 0, 0, 0], ["Sc", "9e", 0.5, 0, 0], ["S", "6c", 0, 0, 0.2723], ["S", "18h", 0.156, 0.844, 0.0577]]}}, "values": {"formation_energy_eV_per_atom": -1.748, "energy_above_hull_meV_per_atom": 34, "cohesive_energy_eV_per_atom": 4.63, "band_gap_eV": 0.69, "gap_is_direct": false, "least_direct_gap_eV": 0.77, "density_g_per_cm3": 3.17, "volume_Å3_per_atom": 24.53, "magnetic_order": "antiferromagnetic", "kind_of_order_is_decided_in_this_method": true, "net_moment_μB_per_formula_unit": 0.0, "dimensions_of_bonding": 3, "is_polar": false, "nearest_neighbours_Å": {"Mn–S": 2.43, "Sc–S": 2.57, "Rb–S": 3.24}, "neighbours": {"Rb": "6 S (2 at 3.24 and 4 at 3.26 Å)", "Mn": "6 S at 2.43 Å [MnS₆ octahedron]", "Sc": "6 S (2 at 2.57 and 4 at 2.59 Å) [ScS₆ octahedron, angles 81 to 99°]", "S1": "3 Sc at 2.57 Å and 3 Rb at 3.24 Å", "S2": "1 Mn at 2.43 Å, 2 Sc at 2.59 Å and 2 Rb at 3.26 Å"}, "shortest_distances_of_other_pairs_Å": {"Rb–Rb": 3.71, "Mn–Sc": 3.71, "Sc–Sc": 3.71}, "lowest_mixture_of_other_formulas": [{"formula": "RbSc3S5", "space_group": "Pnma", "share_of_atoms": 0.35, "formation_energy_eV_per_atom": -2.165, "structure_is_by_analogy": true}, {"formula": "RbScS2", "space_group": "R-3m", "share_of_atoms": 0.333, "formation_energy_eV_per_atom": -2.024}, {"formula": "Rb2Mn3S4", "space_group": "Ibam", "share_of_atoms": 0.2, "formation_energy_eV_per_atom": -1.315, "structure_is_from": "the Materials Project"}, {"formula": "Rb2S5", "space_group": "P2_12_12_1", "share_of_atoms": 0.117, "formation_energy_eV_per_atom": -0.74, "structure_is_from": "the Materials Project"}], "energy_above_that_mixture_meV_per_atom": 34}, "notes_on_the_results": {"notes": ["Through its 6 S, Mn shares edges with 6 Sc. Through its 6 S, Sc shares edges with 2 Mn and 4 Sc. That count leaves out Rb.", "The formation energy is relative to bcc Rb, antiferromagnetic δ-Mn (lower in r²SCAN+rVV10 than its usual form), hcp Sc (ferromagnetic in r²SCAN+rVV10, unlike the real metal; the moments lower that metal by about 40 meV per Sc atom) and orthorhombic S₈."], "on_the_method": {"known_error": "On compounds with a large volume per atom in our tests, it missed measured formation enthalpies by 0.06 eV per atom and volumes by 1.7% on average. Its competing phases and elements may have used any of our builds. Put on one zero, their energies agreed within 0.13 meV per atom in nine of ten, but about one magnetic run in fifty ended in another state."}}, "run_times": {"relaxation_and_ground_state": ["The learned potential PET-OMat, first guess at the structure, which DFT may not use (15 atoms): 10 s on 4 vCPUs (AMD EPYC).", "r²SCAN+rVV10 single point, 3 runs (15 atoms, spin-polarised): from 19 s (4×4×4 k-mesh, light settings) to 58 s (25 k-points) on 4 vCPUs (Intel Xeon), summing to 2.2 min.", "r²SCAN+rVV10 single point, 6 runs (spin-polarised): from 9 s (30 atoms, 25 k-points, light settings) to 73 s (30 atoms, 64 k-points) on 16 vCPUs (Intel Xeon), summing to 2.8 min.", "r²SCAN+rVV10 relaxation (15 atoms, 4×4×4 k-mesh, spin-polarised, 5 steps): 10 s on 16 vCPUs (AMD EPYC).", "r²SCAN+rVV10 single point with band energies, 3 runs (30 atoms, 64 k-points, spin-polarised): from 46 s (bands at 75 k-points) to 80 s (bands at 21 k-points) on 16 vCPUs, summing to 3.1 min.", "Together these used 1.8 vCPU-hours."]}}